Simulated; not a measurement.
{"formula": "SrHfO3", "space_group": "Cmcm", "property": "electronic permittivity and Born charges", "method": {"name": "HSE06 perturbation theory, with the ions held, on the structure from r²SCAN", "program": "dft", "known_error": "In our tests of HSE06 on 19 crystals without moments, the electronic permittivity was typically 2% from the measured one, and at worst 35% too low."}, "notes": ["The indices and the reflectance, at normal incidence, hold well below the gap and above the vibrations, and the polarisability is by Clausius and Mossotti's relation. A single permittivity is a mean over directions, and the single index and the reflectance follow from the mean electronic permittivity. The principal indices are listed lowest first, and the birefringence is their spread.", "Tensors have x along a and y in the plane of a and b, and a Born tensor is that of the atom at its site's listed position, with a row for each direction of the field. An element's sites are numbered in the structure's order.", "The values leave out spin–orbit coupling.", "The remaining notes are on the crystal's structure and ground state.", "The gap in r²SCAN is typically 20 to 30% too narrow, by our tests."], "caution": "Some of these results are doubtful; see the notes after them.", "values": {"electronic_permittivity": 3.88, "refractive_index": 1.97, "principal_refractive_indices": [1.963, 1.967, 1.979], "birefringence": 0.016, "reflectance_below_the_gap": 0.107, "electronic_polarisability_Å3_per_formula_unit": 8.0, "electronic_permittivity_tensor": [[3.85, 0, 0], [0, 3.91, 0], [0, 0, 3.87]], "born_charges_e": [{"site": "Sr1", "mean": 2.52, "tensor": [[2.54, 0, 0], [0, 2.46, 0], [0, 0, 2.56]]}, {"site": "Sr2", "mean": 2.52, "tensor": [[2.32, 0, 0], [0, 2.76, 0], [0, 0, 2.47]]}, {"site": "Hf", "mean": 5.52, "tensor": [[5.52, -0.17, -0.23], [0.2, 5.54, -0.01], [0.29, 0, 5.51]]}, {"site": "O1", "mean": -2.68, "tensor": [[-1.84, 0, 0], [0, -4.36, -0.02], [0, -0.01, -1.85]]}, {"site": "O2", "mean": -2.68, "tensor": [[-4.27, 0, 0], [0, -1.91, -0.08], [0, -0.08, -1.86]]}, {"site": "O3", "mean": -2.68, "tensor": [[-1.85, -0.05, 0], [-0.02, -1.88, 0], [0, 0, -4.31]]}]}, "structure": {"cell": {"a": 8.131, "b": 8.225, "c": 8.182}, "sites": [["Sr", "4c", 0, 0.0065, 0.25], ["Sr", "4c", 0, 0.5101, 0.25], ["Hf", "8d", 0.25, 0.25, 0], ["O", "8e", 0.2143, 0, 0], ["O", "8f", 0, 0.2833, 0.0434], ["O", "8g", 0.2053, 0.746, 0.25]], "relaxed_in": "r²SCAN", "starting_structure": "a calculated one from the Materials Project"}, "ground_state": {"method": "r²SCAN", "program": "dft", "energy_above_hull_meV_per_atom": 0, "magnetic_order": "none"}, "notes_on_the_results": {"notes": ["The field's k-mesh was a little too coarse. So the response is corrected by two thirds of the change that r²SCAN shows from that mesh to a converged one, since HSE06's electronic permittivity changed by about that share in our tests. Uncorrected, its mean is 3.83.", "The structure's stability wasn't tested in HSE06. In r²SCAN a vibration at Γ is imaginary, at 77i cm⁻¹."]}, "run_times": {"this_property": ["HSE06 single point (20 atoms, 8 k-points): 31 s on 16 vCPUs (Intel Xeon).", "HSE06 DFPT permittivity and Born charges with their ground state (20 atoms, 8 k-points): 3.9 min on 16 vCPUs (AMD EPYC).", "r²SCAN DFPT permittivity and Born charges with their ground state (20 atoms, 8 k-points): 61 s on 4 vCPUs (AMD EPYC).", "r²SCAN DFPT permittivity and Born charges with their ground state (20 atoms, 32 k-points, 144-point k-mesh for the field's response in a reduced basis): 4.3 min on 16 vCPUs (Intel Xeon).", "Together these used 2.4 vCPU-hours."]}}